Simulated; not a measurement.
{"step": "RhCl2* → RhCl* + Cl*", "covered_by": "O*, 10 in the cell, or 9.9 a nm²", "face": "Rh(111)", "about": "Part of a network of reactions for the thermal atomic layer deposition of Rh on itself. The slab was cut from the crystal at rev-vdW-DF2's lattice (a = 3.811 Å), and is 6.6 Å thick, with its lowest 50% of atoms held. In rev-vdW-DF2's tests of this slab with Cl, CO and an adatom, a finer k-mesh than the energies' moved an energy of adsorption by up to 0.01 eV (0.6%), a wider cell (where the site was the same) by 0.04 eV (2.1%), and more held layers by 0.06 eV (3.0%), where the percentages are of those energies' mean size. The clean slab has no moment in rev-vdW-DF2, but r²SCAN+rVV10 has a magnetic state that is 3 meV an atom lower, which isn't used.", "method": "Plane-wave PAW DFT in our DFT code. rev-vdW-DF2 made the structures and vibrations, from starts that learned potentials proposed, and r²SCAN+rVV10, optB88-vdW and RPBE are single points on those structures. optB88-vdW is close kin to rev-vdW-DF2, so their agreement shows little. RPBE has no dispersion, so it binds large fragments too weakly, to the slab and to each other. A star marks what is adsorbed. Energies are electronic, with no zero-point energy unless they say so. PET-MAD ran with D3 dispersion. The slab is Rh64, with its lowest 32 atoms held, in a cell of 1.01 nm² by 22.5 Å, with a dipole correction. Its k-mesh is 2×2 shifted for structures and 3×3 shifted for energies, which are extrapolated from a Gaussian smearing of 0.2 eV. Each energy had a search for lower electronic states. rev-vdW-DF2's also tested for a magnet, and the other methods have spin only where it found one. In a bond or a structure the slab's atoms are marked (s) and the layer's (l), and z is from the slab's highest atom under the layer alone. Atoms count as bonded within 1.22 times the sum of their covalent radii plus 0.1 Å, and hollows of different stacking aren't told apart. Wavenumbers are with the slab held still, so by the reduced mass the stretch of a bond to one of its atoms is too low, by up to about half where that atom is much the lighter. The layer is held still too, so the stretch of a heavy atom's bond to one of its light atoms can be several times too low. The layer's copies are spectators, and whatever the equation names is added to them. Every structure has that same count, which stay whole on the slab but are arranged anew, and its energy is taken against the layer alone, as its own search arranged it, which needn't be the lowest way. What is added can squeeze the spectators into the rest of a small cell, which can cost more than on a wide face at this coverage. Only a metal atom that is added, bare or in a complex, may bond to spectators, and not if one of its ligands is their like. Any other bond to one counts as another species, and so as another step. Whether such a layer would form, or last at a process's temperature, isn't tested here. Each reactant and product is at its lowest found, in a cell of its own with the whole layer.", "the_layer_alone_in_rev-vdW-DF2": {"copies_by_their_bonds": {"O to 3 Rh": 10}}, "search": "The learned potential PET-MAD began 18 scans and 40 guesses with the bonds half made, tried tops in 64 further arrangements of the spectators, and refined the lowest. DFT tried 3 of its lowest paths, and a lower one may exist. Moves between sites, of the spectators too, are taken to be faster than the step.", "known_errors": ["Against 15 barriers of small molecules on Ru, Rh, Ir and NiAl, derived from measurements (three are those of functionals that match molecular beams, one of them RPBE), the mean absolute error was 0.41 eV (46% of the mean size) in rev-vdW-DF2, 0.50 (55%) in r²SCAN+rVV10, 0.35 (39%) in optB88-vdW and 0.16 (18%) in RPBE. On average rev-vdW-DF2 put the 7 from the gas 0.56 eV (77%) too low, the 5 splittings on the surface 0.29 eV (31%) too low and the 3 recombinations 0.28 eV (22%) too high. In rev-vdW-DF2, 29 differences between them of over 0.2 eV (0.87 on average) were 58% off, and 86% had the right sign. So rev-vdW-DF2 missed our pass mark (0.2 eV and 25%, with differences under 50% off and 85% right in sign). RPBE met it. Trends between faces are barely tested. No measured case had a halogen, a precursor or a large ligand, or was on Mo or a silicide.", "In all 26 whole reactions that were checked against tabulated enthalpies (of metal halides, carbonyls and RuO₄), all four methods put the way from the gaseous precursor to the film too far uphill, by a mean 1.6 to 1.9 eV a molecule (47% to 57% of the mean size). Their spread doesn't show this error, and how it's shared among the steps is unknown.", "That check is of clean faces. Among spectators only two values were checked, water's binding among O on Ru and CO's barrier to burning among O on Rh (with 0.44 of a layer, against the measured 0.5), and the mean absolute error was 0.18 eV (20% of the mean size) in rev-vdW-DF2, 0.33 (37%) in r²SCAN+rVV10, 0.18 (21%) in optB88-vdW and 0.27 (30%) in RPBE. These are too few for a pass.", "A lower arrangement may exist. A fragment that is no step's reactant has seldom had such a start.", "Of 161 random states and tops on covered faces, a search twice as long from another seed found one lower by over 0.1 eV for 29 (18%), by 1.12 eV at most, and only a higher one for 25. It found one for 1 of the 2 that had none.", "In 14 random cases with no spin in the narrower cells, VASP's r²SCAN+rVV10 gave the saddles' heights over their two ends within 0.008 eV of this program's on average (1.0% of their mean size), and 0.04 eV at worst."], "outcome": "On the lowest proposed path DFT found no saddle, and its products relaxed straight back to the reactants. The path may rise further, so the barrier is a lower bound for it. The top is no stationary point: DFT relaxed it with its reacting coordinates held where PET-MAD's path was highest, and with springs on any other bond within the adsorbate that was about to part.", "top_above_the_reactants_eV": {"covered": {"rev-vdW-DF2": 0.55, "r²SCAN+rVV10": 0.72, "optB88-vdW": 0.55, "RPBE": 0.37, "range": "0.35 eV, 64% of their mean size (0.17 eV without RPBE)"}, "clean": {"rev-vdW-DF2": 0.32, "r²SCAN+rVV10": 0.32, "optB88-vdW": 0.31, "RPBE": 0.29}}, "top_above_the_products_eV": {"covered": {"rev-vdW-DF2": 0.03, "r²SCAN+rVV10": 0.08, "optB88-vdW": 0.06, "RPBE": -0.01, "range": "0.09 eV, of values near zero (0.05 eV without RPBE)"}, "clean": {"rev-vdW-DF2": 0.15, "r²SCAN+rVV10": 0.16, "optB88-vdW": 0.13, "RPBE": 0.12}}, "reaction_energy_eV": {"covered": {"rev-vdW-DF2": 0.52, "r²SCAN+rVV10": 0.64, "optB88-vdW": 0.49, "RPBE": 0.38, "range": "0.26 eV, 51% of their mean size (0.15 eV without RPBE)", "signs": "agree"}, "clean": {"rev-vdW-DF2": 0.17, "r²SCAN+rVV10": 0.16, "optB88-vdW": 0.18, "RPBE": 0.17}}, "rates": {"about": "By transition-state theory, at kT/h over the highest in free energy of the top and the two sides, with no tunnelling, diffusion or count of equivalent paths. Where two fragments meet, a constant is per site, and is to be multiplied by both coverages. The adsorbate's atoms vibrate harmonically on a rigid slab, with imaginary modes and those under 50 cm⁻¹ raised to that, which understates the entropy of what is loosely bound. They leave out the layer's own vibrations and the entropy of its arrangements.", "°C": [200, 300, 400], "forward": {"rev-vdW-DF2_zero_point_change_to_the_top_eV": -0.02, "rev-vdW-DF2_prefactor_over_the_top_at_300_°C_per_s": "1.8e+13", "log10_rate_constant_per_s": {"rev-vdW-DF2": [7.6, 8.6, 9.3], "r²SCAN+rVV10": [5.7, 7.1, 8.0], "optB88-vdW": [7.5, 8.5, 9.3], "RPBE": [9.4, 10.2, 10.7], "range": [3.7, 3.1, 2.7], "range_without_RPBE": [1.9, 1.5, 1.3]}}, "backward": {"rev-vdW-DF2_zero_point_change_to_the_top_eV": -0.01, "rev-vdW-DF2_prefactor_over_the_top_at_300_°C_per_s": "8.0e+12", "log10_rate_constant_per_s": {"rev-vdW-DF2": [12.8, 12.8, 12.8], "r²SCAN+rVV10": [12.1, 12.3, 12.4], "optB88-vdW": [12.3, 12.5, 12.5], "RPBE": [13.0, 13.1, 13.1], "range": [0.9, 0.8, 0.7], "range_without_RPBE": [0.7, 0.5, 0.4]}}}, "in_rev-vdW-DF2": {"apart": {"RhCl2*": "Rh to 3 Rh; Cl to 1 Rh (×2); Rh to a spectator's O", "RhCl*": "Rh to 3 Rh; Cl to 1 Rh; Rh to a spectator's O", "Cl*": "Cl to 1 Rh"}, "along_the_path": {"before": {"eV_against_the_top_on_the_structures_mesh": -0.01, "parting_Rh1–Cl3_Å": 3.12, "bonded": "Rh to 3 Rh; Cl to 2 Rh; Rh to a spectator's O"}, "top": {"eV_against_the_top_on_the_structures_mesh": 0.0, "parting_Rh1–Cl3_Å": 2.77, "bonded": "Rh to 3 Rh; Cl to 2 Rh; Rh to a spectator's O"}}, "at_the_top": {"bonds_to_the_slab_Å": {"Rh1–Rh(s)": [2.55, 2.61, 2.66], "Cl3–Rh(s)": [2.43, 2.71]}, "own_bonds_Å": {"Rh1–Cl2": 2.21, "Rh1–Cl3": 2.77}, "bader_charge_e": 0.02, "bader_charges_e": {"Rh1": 0.67, "Cl2": -0.33, "Cl3": -0.33}, "work_function_eV": {"the_layer_alone": 6.58, "with_it": 6.52}, "wavenumbers_cm-1": "79i 47 65 105 125 151 183 208 392", "to_the_nearest_spectators_Å": ["Rh1–O(l) 1.92", "Cl3–O(l) 2.95", "Rh1–O(l) 3.22"], "structure_Å": "Rh1 0.00 0.00 1.93; Cl2 -0.48 -1.59 3.38; Cl3 -1.85 2.05 2.11; Rh(s) -1.38 -1.04 -0.10; Rh(s) 1.20 -1.07 -0.13; Rh(s) -0.09 1.29 -0.27; Rh(s) -2.71 1.32 -0.04; Rh(s) -1.44 3.54 -0.12; O(l) 1.08 1.49 1.39; O(l) -4.10 0.45 1.06; O(l) 2.55 -1.79 1.11"}}, "run_times": ["a search for a fragment's layers with the learned potential PET-MAD (84 atoms): 712 s on 16 vCPUs (AMD EPYC).", "anneals by molecular dynamics, and relaxations with a learned potential, and not DFT (74 atoms): 93 s on one shared H100.", "relaxations with a learned potential, and not DFT (74 atoms): 2 s on one shared H100.", "rev-vdW-DF2 relaxation of a slab in our DFT code, 5 runs (74 atoms): 32 to 85 s each on 16 vCPUs (AMD EPYC, Intel Xeon).", "rev-vdW-DF2 single point on a slab in our DFT code, with a search for lower electronic states, 3 runs (74 to 77 atoms): 22 to 968 s each on 16 vCPUs (AMD EPYC, Intel Xeon).", "a search for a fragment's poses with the learned potential PET-MAD (67 atoms): 296 s on 16 vCPUs (AMD EPYC).", "a search for a step's saddles with the learned potential PET-MAD, 2 runs (67 to 77 atoms): 532 to 1,296 s each on 16 vCPUs (AMD EPYC).", "a search for a fragment's poses among spectators with the learned potential PET-MAD (77 atoms): 199 s on 16 vCPUs (AMD EPYC).", "rev-vdW-DF2 search for a saddle and its ends in our DFT code, with the learned potential PET-MAD choosing the steps (77 atoms): 673 s on 16 vCPUs (AMD EPYC).", "r²SCAN+rVV10 single point on a slab in our DFT code, with a search for lower electronic states, 2 runs (74 to 77 atoms): 106 to 360 s each on 16 vCPUs (AMD EPYC, Intel Xeon).", "optB88-vdW single point on a slab in our DFT code, with a search for lower electronic states, 2 runs (74 to 77 atoms): 41 to 52 s each on 16 vCPUs (AMD EPYC).", "RPBE single point on a slab in our DFT code, with a search for lower electronic states, 2 runs (74 to 77 atoms): 33 to 39 s each on 16 vCPUs (AMD EPYC).", "rev-vdW-DF2 force constants of an adsorbate by finite differences in our DFT code (77 atoms): 306 s on 16 vCPUs (AMD EPYC)."]}